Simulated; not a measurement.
{"formula": "La3RuAg", "space_group": "Pnma", "property": "Bader charges", "method": {"name": "r²SCAN, with Bader's analysis of the density", "program": "our DFT code", "known_error": "In our tests on over 100 crystals, our DFT code's and VASP's mean charges of an element differed by 0.01 e in the median, and by about 0.3 e at most, in perchlorates, where our DFT code's match a calculation with all the electrons."}, "notes": ["Sites are numbered by element in the order of the structure's list, and are given only where an element's atoms differ by 0.05 e or more.", "A Bader charge is not an oxidation state: in a salt it's usually smaller, and in an alloy it also counts how the atoms share the space.", "Our own script averages the atoms' charges, and gives any maximum of the density on a bond between two like atoms of a non-metal or metalloid to those atoms.", "Electrons between the atoms, as in an electride, count as an atom's unless the density has a maximum there."], "structure": {"cell": {"a": 8.893, "b": 4.469, "c": 14.938}, "sites": [["La", "4c", 0.0023, 0.25, 0.1108], ["La", "4c", 0.1502, 0.25, 0.5241], ["La", "4c", 0.3229, 0.25, 0.7987], ["Ru", "4c", 0.2006, 0.25, 0.9478], ["Ag", "4c", 0.3886, 0.25, 0.1777]], "relaxed_in": "r²SCAN", "starting_structure": "a calculated one from the Alexandria database"}, "values": {"mean_charges_e": {"La": 1.08, "Ru": -1.82, "Ag": -1.44}, "charges_of_unlike_sites_e": {"La1": 1.12, "La2": 1.07, "La3": 1.06}, "mean_basin_volumes_Å3": {"La": 27.2, "Ru": 30.7, "Ag": 36.1}}, "ground_state": {"method": "r²SCAN", "program": "our DFT code", "energy_above_hull_meV_per_atom": 0, "magnetic_order": "none"}, "run_times": {"this_property": ["Our DFT code, r²SCAN single point with Bader charges (20 atoms, 162 k-points): 60 s on 16 vCPUs (Intel Xeon)."]}}